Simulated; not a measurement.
{"formula": "U4TiO4Se4", "space_group": "C2/m", "property": "magnetic ground state among collinear orders", "method": {"name": "r²SCAN", "program": "dft", "known_error": "On compounds of Ce, Yb and the actinides in our tests, it told rightly whether a magnet has a net moment or is an antiferromagnet in 29 of 41, and gave moments to 30 of 43 that have no magnetic order. Its competing phases and elements may have used any of our builds. Put on one zero, their energies agreed within 0.13 meV per atom in nine of ten, but about one magnetic run in fifty ended in another state."}, "notes": ["The moments are spins alone, and a site's is that within a sphere whose radius is about 0.4 of its atom's shortest bond.", "A label such as U1 counts that element's sites, in the structure's order.", "The values with spin–orbit coupling rest on a further run, with no atom moved and the spins started along c. All the others leave it out. A small change in an actinide's spin doesn't show that the coupling matters little.", "The polarisation is averaged over about 0.1 eV.", "A partly filled 5f shell has several states in r²SCAN, and a calculation can end in one that is up to 0.1 eV per atom above the lowest, with another gap and another ranking of the magnetic orders.", "The moments on uranium are the spins alone, without the orbital moment, which opposes the spin and is usually as large or larger. The real moments on uranium, and their order, may be quite different, or they may vanish.", "Without a U, r²SCAN can turn an insulating sulfide or selenide with moments into a metal, as r²SCAN did GaV₄S₈ in our tests, though most such metals had no gap in HSE06 either.", "r²SCAN can give a metal moments that are too large, or that the real one lacks, and can choose the wrong order."], "caution": "Some of these results are doubtful; see the notes after them.", "structure": {"cell": {"a": 16.157, "b": 3.845, "c": 9.639, "beta": 118.32}, "sites": [["U", "4i", 0.2232, 0, 0.3126], ["U", "4i", 0.4788, 0, 0.6742], ["Ti", "2a", 0, 0, 0], ["O", "4i", 0.051, 0, 0.2311], ["O", "4i", 0.3164, 0, 0.5884], ["Se", "4i", 0.1169, 0, 0.6313], ["Se", "4i", 0.3768, 0, 0.978]], "relaxed_in": "r²SCAN", "starting_structure": "a guess, made by putting other elements into another crystal's structure, and relaxing or resizing it with learned potentials"}, "values": {"magnetic_order": "ferromagnetic", "kind_of_order_is_decided_in_this_method": false, "net_moment_μB_per_formula_unit": 12.0, "magnetisation_T": 0.53, "site_moments_μB": {"U1": 2.21, "U2": 2.1, "Ti": 0.72, "O1": -0.05, "Se1": -0.04}, "spin_polarisation_at_fermi_level_percent": 100, "whole_band_gap_of_the_insulating_spin_eV": 2.33, "with_spin_orbit": {"sizes_of_spin_moments_μB": {"U": {"from": 1.97, "to": 2.08}, "Ti": 0.74}, "net_spin_moment_μB_per_formula_unit": 11.53}, "without_it_on_the_same_k_points": {"sizes_of_spin_moments_μB": {"U": {"from": 2.1, "to": 2.21}, "Ti": 0.72}, "net_spin_moment_μB_per_formula_unit": 12.0}, "list_of_orders": [{"order": "Ti opposed to U (spins opposed in all of the Ti–U1 pairs at 3.38 Å, all of the Ti–U2 pairs at 3.61 Å, none of the U2–U2 pairs at 3.68 Å, none of the U1–U2 pairs at 5.85 Å and none at 6.13 Å) (0.5 μB on Ti)", "energy_meV_per_magnetic_atom": -9.7}, {"order": "spins opposed in all of the Ti–U1 pairs at 3.38 Å, none of the Ti–U2 pairs at 3.61 Å, none of the U2–U2 pairs at 3.68 Å, all of the U1–U2 pairs at 5.85 Å and none at 6.13 Å (0.6 μB on Ti)", "energy_meV_per_magnetic_atom": -4.7}, {"order": "spins opposed in half of the Ti–U1 pairs at 3.38 Å, all of the Ti–U2 pairs at 3.61 Å, none of the U2–U2 pairs at 3.68 Å, half of the U1–U2 pairs at 5.85 Å and half at 6.13 Å (0.5 μB on Ti)", "energy_meV_per_magnetic_atom": -3.4}, {"order": "spins opposed in all of the Ti–U1 pairs at 3.38 Å, none of the Ti–U2 pairs at 3.61 Å, none of the U2–U2 pairs at 3.68 Å, all of the U1–U2 pairs at 5.85 Å and all at 6.13 Å (0.5 μB on Ti)", "energy_meV_per_magnetic_atom": -1.8}, {"order": "parallel spins", "energy_meV_per_magnetic_atom": 0}]}, "ground_state": {"method": "r²SCAN", "program": "dft", "energy_above_hull_meV_per_atom": 2}, "notes_on_the_results": {"notes": ["By their coarse meshes of k-points, the list's energies can be several meV off.", "The magnetic order is undecided, since the lowest states are too close to rank with confidence. One of them has a net moment of 4.9 μB per formula unit, and the values are for another. The pairs that Se bridges at over 140° are U–Se–U at 5.84 Å (142°) and 6.12 Å (164°).", "This is the lowest state found from 31 collinear starts. The list's distances and energies, per U or Ti atom, are from rougher runs with fewer k-points, on the structure to which parallel spins first relaxed. With the two compared states relaxed and with the full k-points, the lowest of them no longer lies lower. The list leaves out further states, from −3.3 up.", "It is a half-metal, with its gap in the minority spin. r²SCAN puts the filled 5f levels of uranium too high and the empty ones too low, which can close a gap, and then makes its magnetic order and spin polarisation unreliable."]}}